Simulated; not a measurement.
{"formula": "NaSr3TaO6", "space_group": "R-3c", "property": "surface energy and band edges", "of": {"face": "(1 0 -1 1)", "termination": "half a plane of NaSr, with O at 0.19 Å beneath it as cut"}, "method": {"name": "r²SCAN on a slab", "program": "dft"}, "notes": ["The cut leaves half of one plane on each side, and a face that ends in a whole plane can have very different values.", "The cut breaks 21.4 Sr–O (2.52 to 2.90 Å), 6.4 Na–O (2.39 Å) and 4.3 Ta–O (2.00 Å) bonds per nm², for the two new faces together.", "The slab is bare and stoichiometric. A learned potential (PET-OMat) chose its cut and starting positions, from which r²SCAN relaxed it.", "The values leave out spin–orbit coupling.", "The remaining notes are on the crystal's structure and ground state.", "In a wide-gap oxide of Ti, V, Nb, Ta, Mo or W, the gap in r²SCAN is typically 0 to 15% below the measured edge of absorption, by our tests."], "caution": "Some of these results are doubtful; see the notes after them.", "structure": {"cell": {"a": 9.789, "c": 11.582}, "sites": [["Na", "6a", 0, 0, 0.25], ["Sr", "18e", 0.3509, 0, 0.25], ["Ta", "6b", 0, 0, 0], ["O", "36f", 0.0257, 0.1789, 0.4006]], "relaxed_in": "r²SCAN", "starting_structure": "a calculated one from the Materials Project", "slab": {"atoms": 88, "thickness_A": 13.7, "surface_cell": {"a": 9.57, "b": 9.79, "gamma": 90.0}}}, "values": {"surface_energy_J_per_m2": null, "ionisation_energy_eV": null, "electron_affinity_eV": null}, "ground_state": {"method": "r²SCAN", "program": "dft", "energy_above_hull_meV_per_atom": 0, "magnetic_order": "none"}, "notes_on_the_results": {"notes": ["More than 3.5 Å below the face, neighbouring atoms move 0.5 Å against each other as the slab relaxes, so it may no longer be a piece of this crystal. So its figures are unreliable, and none is given as a value."], "on_the_method": {"known_error": "None applies, since it gives no value."}}, "run_times": {"this_property": ["The learned potential PET-OMat, first guess at the structure, which DFT may not use (22 atoms): 7 s on 4 vCPUs (AMD EPYC).", "The learned potential PET-OMat, screening and relaxations of candidate slabs, 3 runs (at most 128 atoms): from 86 s (1 face) to 6.4 min (12 faces) on 16 vCPUs (AMD EPYC), summing to 10 min.", "r²SCAN relaxation in a fixed cell, 5 runs (cell with vacuum): from 25 s (66 atoms, 6 k-points, 6 steps) to 76 s (88 atoms, 4 k-points, 11 steps) on 16 vCPUs, summing to 4.1 min.", "r²SCAN single point, 11 runs: from 13 s (44 atoms, 36 k-points) to 3.5 min (66 atoms, 64 k-points, cell with vacuum) on 16 vCPUs (AMD EPYC), summing to 8.7 min.", "r²SCAN single point, 3 runs (22 atoms): from 16 s (36 k-points) to 20 s (45 k-points) on 4 vCPUs (AMD EPYC), summing to 54 s.", "r²SCAN single point with band energies, 2 runs (110 atoms, 9 k-points, bands at 17 k-points, cell with vacuum): 98 s to 2.1 min each on 16 vCPUs (AMD EPYC).", "r²SCAN single point with band energies (22 atoms, 3×3×3 k-mesh, bands at 1 k-point): 10 s on 4 vCPUs (AMD EPYC).", "HSE06 single point with band energies (22 atoms, 3×3×3 k-mesh, bands at 2 k-points): 29 s on 16 vCPUs (AMD EPYC).", "HSE06 single point, 2 runs (66 atoms, 4 k-points, cell with vacuum): 76 s to 1.7 min each on 16 vCPUs (AMD EPYC).", "Together these used 8.2 vCPU-hours.", "These runs were for 4 cuts of its faces together."]}}